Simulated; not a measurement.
{"formula": "CsSnBr3", "space_group": "Pm-3m", "property": "large polarons", "method": {"name": "r²SCAN+rVV10, by Fröhlich's model and Feynman's solution of it, from the band masses, the Born charges and the vibrations at Γ, with the response to a field in r²SCAN", "program": "dft", "known_error": "In our tests on six simple semiconductors and halides, the electrons' coupling lay within 20% of the value that follows from measurements in five (listed by Devreese, arXiv:cond-mat/0004497) and was half of it in CuCl (whose measured phonon we took from memory), and holes, edges of d or f bands and compounds of Pb, Bi or Po weren't tested."}, "notes": ["Spin–orbit coupling is left out. Where an edge is made of the levels of Sn or Br, other than s levels, it can change that carrier's mass severalfold, and the other values change with the mass.", "Masses are in electron masses, at the polar phonons' energy from each band edge, and α is the Fröhlich coupling. The model leaves out short-range forces, which can trap a carrier whatever its α.", "The remaining notes are on the crystal's structure and ground state.", "A real form can lie above another if it is made at high pressure or temperature. DFT can also misrank two forms, as r²SCAN puts rutile above anatase, and hcp Co above bcc.", "The ground state's two gaps alone don't show whether spin–orbit coupling has inverted the bands.", "With spin–orbit coupling a gap in r²SCAN+rVV10 is usually too narrow, unless the bands are inverted, so it needn't be nearer the real one than the gap without."], "caution": "Some of these results are doubtful; see the notes after them.", "values": {"electron_frohlich_coupling": 1.7, "electron_polaron_binding_meV": 34, "electron_polaron_mass_m_e": 0.39, "hole_frohlich_coupling": 0.714, "hole_polaron_binding_meV": 14, "hole_polaron_mass_m_e": 0.049, "mean_longitudinal_polar_phonon_meV": 20}, "structure": {"cell": {"a": 5.773}, "sites": [["Cs", "1a", 0, 0, 0], ["Sn", "1b", 0.5, 0.5, 0.5], ["Br", "3c", 0, 0.5, 0.5]], "relaxed_in": "r²SCAN+rVV10", "starting_structure": "a calculated one from the Materials Project"}, "ground_state": {"method": "r²SCAN+rVV10", "program": "dft", "energy_above_hull_meV_per_atom": 6, "magnetic_order": "none"}, "notes_on_the_results": {"notes": ["ε∞ is 6.81 and ε₀ is 61.2, and 1/ε∞ − 1/ε₀, as a mean over directions, is 0.130. The longitudinal polar modes that screen most lie at about 20 meV.", "Electrons, at R: the conductivity mass is 0.28, and α uses ⟨√m⟩² = 0.25, over 3 bands. Summed over the polar modes, α is 1.70, and with a mean phonon of 20 meV the length √(ħ/2mω) is 28.1 Å. The polaron is bound by 34.3 meV, and its mass is 0.39. The bands' mixing, which is left out, would make the polaron heavier. By direction and band, the masses run from about 0.036 to 0.79 or more, so one mass stands for them only roughly.", "Holes, at R: the conductivity mass is 0.043, and α uses ⟨√m⟩² = 0.043. Summed over the polar modes, α is 0.71, and with a mean phonon of 20 meV the length √(ħ/2mω) is 67.1 Å. The polaron is bound by 14.2 meV, and its mass is 0.049.", "With so narrow a calculated gap, ε∞ and a light band's mass can be far off, and the polarons' values with them.", "Spin–orbit coupling more than halves the gap in r²SCAN+rVV10, so these values, which leave it out, may be far off.", "The remaining notes are on the crystal's structure and ground state.", "Another structure of this formula, one from the Materials Project in space group Pnma, lies 6 meV per atom below the crystal.", "In r²SCAN+rVV10, a gap as narrow as this crystal's is often half the real one, or less."]}, "run_times": {"this_property": ["r²SCAN+rVV10 finite-difference Γ-point phonons with their ground state, 2 runs (5 atoms): 26 s (864 k-points) and 50 s (256 k-points) on 16 vCPUs (Intel Xeon).", "r²SCAN DFPT permittivity and Born charges with their ground state (5 atoms, 256 k-points, further k-points of its own for the field's response): 43 s on 4 vCPUs (AMD EPYC 9R45).", "r²SCAN+rVV10 single point with band energies (5 atoms, 128 k-points, bands at 49 k-points): 8 s on 4 vCPUs (Intel Xeon).", "Together these used 24 vCPU-minutes."]}}